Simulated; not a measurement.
{"material": "amorphous SiO₂/largely crystalline HfO₂ with an oxide layer of 75% Eu and 25% U", "family": "dipole layers between amorphous silica and largely crystalline hafnia", "design": {"dopant": "Eu", "codopant": "U", "share": 25}, "added_cations_1e14_per_cm2": {"Eu": 5.44, "U": 1.81}, "method": "Learned potentials made this structure. NEP89 quenched the two films, and PET-MAD relaxed them, and then, with every mass set to 25 u, melted the middle of the stack at 5000 K, held it at 3200 K for 4.5 ps, cooled it to 1400 K in 9 ps and then to 100 K, and relaxed it. r²SCAN in VASP at 420 eV (PAW, Γ point, dipole correction) then relaxed it for up to 12 steps, towards 0.12 eV/Å. Atoms tagged 0 stayed where the potentials put them, and those tagged 2 moved as one body. A threshold shift is the vacuum step of a blank, which is the same stack with a layer of HfO₂, less this stack's. The learned potential is poor for open 4f shells, so it melted Y in place of Eu, and only the DFT relaxation tells the two apart. There Eu is trivalent, with its 4f electrons held in the core, so their levels are left out of the gap. Our DFT code has no PAW file of Eu, Gd or Yb with 4f in the core, so VASP calculated these cells. The undoped ones are our DFT code's.", "check_against_measurements": "This method missed its check: for six elements, differences between mean shifts were 0.32 V off, where 0.25 was allowed and predicting no change gives 0.44. That supports a large change's direction, and not its size. The other quantities are unchecked. No measured shift was compared for Eu. No measured shift was compared for U.", "limits": "There is no silicon channel, gate metal or fixed charge, and the layer was put at the interface by hand. The potentials have no explicit long-range electrostatics. PET-MAD's energies favour large dipoles more than r²SCAN's do, so it probably exaggerates differences between layers. The slab's free faces can set its gap. The melt's height is fixed by an assumed volume for each oxide, which the added thickness mostly repeats.", "note": "This is one small glass. Its step scatters from glass to glass by 0.6 to 1.2 V, depending on the layer, so only the mean of many is a prediction. A state's shares are of its weight inside VASP's PAW spheres, and another division would give other shares.", "zero_of_the_shifts": "The blank only adds HfO₂ to HfO₂, which should shift nothing, yet its vacuum step lies 0.26 ± 0.05 V from that of the stack with no layer, for an unknown cause. So the zero of these shifts is unsure by about that much, and those from the blank were mostly more negative than the measured ones.", "threshold_shift_of_all_cells_V": {"mean": -0.337, "standard_error": 0.071, "cells": 123, "mean_from_the_stack_with_no_layer": -0.099}, "r2SCAN": {"vacuum_step_hafnia_less_silica_eV": -2.221, "slab_gap_eV": 1.902, "highest_filled_state_shares": {"O": 0.9, "Si": 0.0, "Hf": 0.0, "Eu": 0.05, "U": 0.04}, "lowest_empty_state_shares": {"O": 0.02, "Si": 0.0, "Hf": 0.0, "Eu": 0.0, "U": 0.97}, "threshold_shift_V": 0.629, "largest_force_left_eV_per_angstrom": 0.69, "dopants": {"Eu": {"effective_coordination_number": 5.35, "oxygen_bond_angstrom": 2.321, "share_of_its_oxygens_on_Si": 0.38, "share_of_its_oxygens_on_Hf": 0.58}, "U": {"effective_coordination_number": 4.49, "oxygen_bond_angstrom": 2.042, "share_of_its_oxygens_on_Si": 0.36, "share_of_its_oxygens_on_Hf": 0.45}}, "Si_O_Si_bridges": 42, "oxygens_on_one_Si": 12, "O_O_bonds": 0}, "structure_from_the_learned_potentials": {"cell_angstrom": [10.5, 10.5, 29.0], "elements": "O O O Si O Si O Si O O O Si Si O Si O Si O O Si O O O Si Si O O O Si Si O Si O Si O Si O Si O Si O O Si O Si O O O O Si O O O O O O O O O O Si O Si O Si O O O O O Si O O O O O Hf O Hf Hf Hf Hf O O O O Hf O O Hf O O Hf O O Hf O O Hf O O O Hf O O O O Hf O Hf Hf O O O Hf O Hf O Hf O Hf O O Hf O O O O O O O O O O Hf Hf O Hf O Hf O O Hf O Eu O O Eu O O O O U O O Eu O O O Eu O U O O Eu O Eu", "tags": "00010110010111000001011011011100011010101001101101001010110000110101000111112111221121212222221222112111212122122211121211122221211211212212211211111111111111111111111", "positions_angstrom": [[5.747, 2.725, 7.545], [1.735, 3.892, 5.576], [0.318, 4.396, 7.722], [6.194, 3.135, 9.029], [6.294, 5.914, 7.405], [6.541, 1.567, 11.47], [2.343, 3.991, 9.694], [0.259, 4.372, 6.095], [9.318, 0.576, 5.314], [5.165, 0.669, 14.428], [5.131, 6.697, 5.309], [9.637, 7.772, 11.433], [1.127, 4.859, 9.057], [3.231, 2.364, 11.552], [8.843, 1.992, 5.974], [10.344, 5.91, 5.692], [7.461, 5.685, 8.507], [9.013, 8.357, 5.954], [1.593, 8.544, 7.678], [6.71, 7.817, 10.616], [6.5, 4.325, 5.354], [5.651, 8.76, 9.769], [10.268, 8.413, 12.791], [5.953, 2.95, 5.956], [1.555, 7.885, 9.184], [5.233, 6.73, 14.369], [3.918, 0.04, 8.541], [10.425, 4.894, 10.074], [9.949, 4.732, 11.599], [4.242, 8.935, 8.928], [9.634, 3.344, 5.485], [9.035, 6.769, 6.156], [1.346, 0.962, 8.347], [3.59, 3.745, 10.717], [9.242, 7.413, 15.822], [6.416, 5.857, 5.775], [0.27, 8.018, 10.2], [2.049, 9.017, 6.196], [5.356, 0.434, 11.713], [10.226, 0.905, 8.378], [7.019, 6.451, 9.825], [4.352, 7.884, 7.648], [3.193, 3.701, 6.304], [1.757, 6.327, 8.849], [5.397, 7.972, 13.33], [0.735, 9.336, 5.338], [2.951, 8.469, 9.845], [6.585, 1.833, 9.863], [9.304, 1.963, 7.544], [6.501, 10.245, 14.75], [8.743, 6.346, 7.729], [9.842, 10.011, 7.651], [0.618, 4.586, 12.656], [4.4, 3.028, 5.391], [8.179, 8.443, 10.969], [3.531, 5.275, 6.785], [4.941, 3.83, 9.802], [3.777, 4.775, 11.981], [7.236, 1.981, 5.639], [2.794, 10.474, 6.303], [9.833, 9.723, 6.051], [7.792, 6.409, 5.201], [9.412, 1.729, 11.471], [7.995, 0.952, 11.786], [3.943, 6.858, 6.411], [9.875, 1.202, 9.959], [7.516, 4.09, 8.824], [9.232, 6.21, 11.768], [2.828, 7.73, 5.598], [3.059, 2.506, 7.426], [2.815, 0.906, 7.656], [5.926, 7.244, 11.952], [0.435, 5.482, 18.982], [5.569, 0.598, 19.612], [9.725, 0.196, 16.472], [7.621, 5.346, 14.256], [0.483, 5.761, 23.369], [2.31, 7.878, 20.138], [9.49, 4.245, 18.438], [0.568, 1.695, 19.629], [2.234, 8.425, 22.264], [7.482, 5.762, 23.369], [6.081, 5.442, 16.654], [2.007, 10.201, 12.433], [7.483, 7.014, 21.785], [7.462, 8.513, 18.16], [9.232, 8.425, 22.267], [5.684, 3.048, 20.092], [7.48, 4.29, 21.981], [5.729, 3.174, 22.271], [0.481, 9.54, 21.981], [9.23, 4.614, 23.796], [7.483, 0.509, 23.375], [7.48, 1.763, 21.793], [3.167, 7.893, 15.882], [0.482, 0.508, 23.375], [5.737, 9.862, 23.796], [2.232, 4.612, 23.798], [3.913, 6.08, 15.901], [2.244, 2.851, 20.16], [7.485, 9.543, 21.978], [7.496, 0.638, 17.943], [7.397, 7.164, 19.678], [4.172, 0.583, 17.252], [5.727, 1.806, 23.747], [10.354, 1.344, 12.71], [2.23, 7.054, 23.736], [0.499, 7.289, 19.61], [5.732, 7.057, 23.739], [3.981, 5.761, 23.367], [4.498, 2.153, 15.842], [3.978, 4.288, 21.979], [9.23, 9.86, 23.799], [9.234, 1.804, 23.747], [5.719, 9.772, 18.043], [9.413, 0.433, 19.614], [5.652, 4.32, 18.364], [2.229, 1.802, 23.75], [9.169, 9.71, 18.042], [5.729, 4.616, 23.793], [3.81, 1.705, 19.372], [8.244, 5.943, 18.34], [7.489, 3.285, 18.31], [2.23, 3.171, 22.274], [0.482, 7.013, 21.784], [3.982, 7.014, 21.784], [2.234, 9.859, 23.794], [10.479, 2.57, 17.95], [9.234, 7.055, 23.741], [9.228, 3.048, 20.179], [4.099, 8.592, 18.223], [0.482, 1.761, 21.792], [0.44, 8.621, 18.103], [5.747, 8.324, 20.126], [9.23, 3.173, 22.273], [4.118, 7.115, 19.536], [3.979, 1.762, 21.792], [5.735, 8.425, 22.265], [9.205, 8.075, 20.148], [3.984, 0.509, 23.374], [3.986, 9.541, 21.98], [3.976, 8.725, 13.18], [7.396, 1.75, 19.658], [0.482, 4.288, 21.982], [9.975, 10.241, 14.105], [3.861, 5.798, 17.985], [2.929, 1.846, 14.354], [2.377, 3.918, 13.549], [6.147, 2.846, 12.344], [9.071, 4.31, 16.43], [6.584, 9.018, 13.663], [6.331, 2.578, 15.981], [3.604, 0.544, 12.757], [7.882, 0.557, 14.675], [5.811, 5.813, 19.694], [2.314, 9.553, 17.069], [2.325, 5.799, 14.699], [9.062, 3.351, 11.532], [4.172, 3.04, 17.843], [1.965, 7.927, 13.958], [1.315, 9.579, 15.088], [7.927, 6.128, 16.009], [6.19, 9.496, 16.127], [4.308, 4.099, 14.915], [5.759, 4.713, 13.224], [2.12, 0.555, 18.992], [8.363, 2.054, 16.355]]}, "structure_after_r2SCAN": {"cell_angstrom": [10.5, 10.5, 29.0], "elements": "O O O Si O Si O Si O O O Si Si O Si O Si O O Si O O O Si Si O O O Si Si O Si O Si O Si O Si O Si O O Si O Si O O O O Si O O O O O O O O O O Si O Si O Si O O O O O Si O O O O O Hf O Hf Hf Hf Hf O O O O Hf O O Hf O O Hf O O Hf O O Hf O O O Hf O O O O Hf O Hf Hf O O O Hf O Hf O Hf O Hf O O Hf O O O O O O O O O O Hf Hf O Hf O Hf O O Hf O Eu O O Eu O O O O U O O Eu O O O Eu O U O O Eu O Eu", "tags": "00010110010111000001011011011100011010101001101101001010110000110101000111112111221121212222221222112111212122122211121211122221211211212212211211111111111111111111111", "positions_angstrom": [[5.747, 2.725, 7.545], [1.735, 3.892, 5.576], [0.318, 4.396, 7.722], [6.199, 3.133, 9.021], [6.294, 5.914, 7.405], [6.441, 1.585, 11.44], [2.434, 3.986, 9.625], [0.259, 4.372, 6.095], [9.318, 0.576, 5.314], [5.158, 0.798, 14.353], [5.131, 6.697, 5.309], [9.636, 7.842, 11.258], [1.178, 4.823, 9.036], [3.201, 2.516, 11.651], [8.843, 1.992, 5.974], [10.344, 5.91, 5.692], [7.461, 5.685, 8.507], [9.013, 8.357, 5.954], [1.593, 8.544, 7.678], [6.728, 7.893, 10.504], [6.5, 4.325, 5.354], [5.7, 8.844, 9.671], [10.331, 8.468, 12.594], [5.953, 2.95, 5.956], [1.597, 7.87, 9.147], [5.092, 6.942, 14.187], [3.918, 0.04, 8.541], [10.573, 4.751, 10.151], [9.886, 4.791, 11.586], [4.253, 8.951, 8.905], [9.634, 3.344, 5.485], [9.035, 6.769, 6.156], [1.346, 0.962, 8.347], [3.627, 3.829, 10.718], [9.488, 8.054, 15.359], [6.416, 5.857, 5.775], [0.268, 8.061, 10.069], [2.049, 9.017, 6.196], [5.209, 0.528, 11.711], [10.226, 0.905, 8.378], [7.033, 6.487, 9.799], [4.352, 7.884, 7.648], [3.193, 3.701, 6.304], [1.758, 6.308, 8.845], [5.328, 8.124, 13.106], [0.735, 9.336, 5.338], [2.992, 8.415, 9.828], [6.556, 1.804, 9.83], [9.304, 1.963, 7.544], [6.504, 10.358, 14.557], [8.743, 6.346, 7.729], [9.842, 10.011, 7.651], [0.377, 4.708, 12.822], [4.4, 3.028, 5.391], [8.189, 8.545, 10.848], [3.531, 5.275, 6.785], [4.983, 3.856, 9.819], [3.763, 4.931, 11.928], [7.236, 1.981, 5.639], [2.794, 10.474, 6.303], [9.833, 9.723, 6.051], [7.792, 6.409, 5.201], [9.32, 1.844, 11.388], [7.939, 1.033, 11.783], [3.943, 6.858, 6.411], [9.828, 1.246, 9.94], [7.516, 4.09, 8.824], [9.216, 6.289, 11.541], [2.828, 7.73, 5.598], [3.059, 2.506, 7.426], [2.815, 0.906, 7.656], [5.906, 7.337, 11.812], [0.71, 6.091, 18.453], [5.973, 1.16, 19.297], [10.071, 0.704, 16.051], [7.744, 6.021, 13.937], [0.84, 6.361, 22.904], [2.632, 8.43, 19.706], [9.817, 4.79, 17.918], [0.941, 2.336, 19.169], [2.591, 9.025, 21.799], [7.838, 6.362, 22.904], [6.362, 5.912, 16.299], [2.114, 10.44, 11.721], [7.84, 7.614, 21.32], [7.855, 9.035, 17.763], [9.589, 9.025, 21.802], [6.085, 3.631, 19.692], [7.837, 4.89, 21.516], [6.086, 3.774, 21.806], [0.838, 10.14, 21.516], [9.587, 5.214, 23.331], [7.84, 1.109, 22.91], [7.837, 2.363, 21.328], [3.04, 8.136, 15.701], [0.839, 1.108, 22.91], [6.094, 10.462, 23.331], [2.589, 5.212, 23.334], [3.879, 6.361, 15.718], [2.613, 3.439, 19.709], [7.842, 10.143, 21.513], [7.757, 1.128, 17.476], [7.754, 7.715, 19.262], [4.573, 1.065, 17.064], [6.084, 2.406, 23.282], [10.346, 1.542, 12.6], [2.587, 7.654, 23.272], [0.832, 7.861, 19.16], [6.089, 7.657, 23.274], [4.338, 6.361, 22.902], [4.744, 2.534, 15.583], [4.335, 4.888, 21.514], [9.587, 10.46, 23.334], [9.59, 2.404, 23.282], [6.037, 10.21, 17.811], [9.717, 1.1, 19.14], [5.994, 4.883, 18.046], [2.586, 2.402, 23.285], [9.489, 10.285, 17.651], [6.086, 5.216, 23.328], [4.179, 2.211, 19.019], [8.502, 6.443, 17.935], [7.795, 3.751, 17.781], [2.587, 3.771, 21.809], [0.838, 7.613, 21.319], [4.339, 7.614, 21.319], [2.591, 10.459, 23.329], [10.906, 3.194, 17.464], [9.591, 7.655, 23.276], [9.569, 3.685, 19.694], [4.38, 9.073, 17.832], [0.839, 2.361, 21.327], [0.751, 9.226, 17.692], [6.105, 8.91, 19.655], [9.587, 3.773, 21.808], [4.432, 7.642, 19.149], [4.336, 2.362, 21.327], [6.092, 9.025, 21.8], [9.559, 8.671, 19.7], [4.341, 1.109, 22.909], [4.343, 10.141, 21.516], [3.897, 8.853, 12.922], [7.764, 2.288, 19.195], [0.839, 4.888, 21.517], [9.969, 10.346, 13.882], [4.143, 6.188, 17.77], [3.034, 2.073, 14.462], [2.309, 4.066, 13.506], [6.082, 2.919, 12.25], [9.273, 4.958, 15.957], [6.533, 9.154, 13.455], [6.534, 3.155, 15.132], [3.418, 0.647, 12.804], [7.882, 0.674, 14.528], [6.161, 6.413, 19.321], [2.614, 10.104, 16.592], [2.23, 5.988, 14.656], [8.924, 3.457, 11.5], [4.615, 3.508, 17.497], [1.9, 7.977, 13.669], [1.768, 10.1, 14.375], [8.13, 6.756, 15.67], [6.264, 9.574, 15.927], [4.251, 4.417, 14.853], [5.896, 4.794, 13.273], [2.442, 1.133, 18.611], [8.531, 2.556, 15.767]]}, "run_times": ["melt and quench of 2 cells with the learned potential PET-MAD, 64 runs (167 atoms): 3,577 to 6,317 s each on 4 vCPUs (AMD EPYC, Intel Xeon).", "r²SCAN relaxation in VASP, 128 runs (167 atoms): 1,064 to 16,756 s each on 16 vCPUs (AMD EPYC, Intel Xeon).", "HSE06 single point in VASP, 4 runs (167 atoms): 1,799 to 2,546 s each on 16 vCPUs (AMD EPYC)."]}